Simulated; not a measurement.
{"material": "amorphous Ge₃₃Sb₂₁Se₂₃Te₂₃", "family": "infrared chalcogenide glasses", "design": {"base": "Ge", "second": "Te", "second_percent": 23, "third": "Se", "third_percent": 23, "fourth": "Sb", "fourth_percent": 21}, "nominal_atomic_percent": {"Ge": 33.0, "Sb": 21.0, "Se": 23.0, "Te": 23.0}, "method": "One cell of this glass, which learned potentials quenched from the melt and DFT then relaxed. One cell's values scatter about the glass's. The melts were cooled under a load, which was chosen to bring six trial glasses near their measured densities. So fast a quench leaves more disorder than a real glass has, and the composition may really crystallise or unmix. The cells were relaxed in r²SCAN+rVV10 at one k-point, without spin, first by VASP and then more tightly by our DFT code, which moved this cell's atoms by up to 0.70 Å. The density, the neighbours, the spectrum and HSE06's levels are our DFT code's, of the cells as it left them. The moduli, the formation energy and any dielectric constant are VASP's, of the cells as VASP had left them. A cell counts as relaxed if no force is over 0.15 eV/Å. A learned potential proposes how the ions follow a strain or a field, and directions in which it slides are pinned. That can leave one cell's modulus a fifth too high. The moduli are Voigt's averages, an upper bound. Neighbours are counted within 0.4 Å of the sum of their covalent radii but not across four-membered rings, and their means are over the atoms. The mean bond length averages each kind of bond's median. The formation energy is from the elements' crystals and molecules, whose runs had their own cutoff and k-meshes, with no correction. The electrons' responses are plain r²SCAN's. The spectrum is our DFT code's, of independent electrons on a 2×2×2 mesh, with the empty bands raised by HSE06's shift. Tauc's line is fitted where α is 100,000 to 400,000 per cm. The index is at 1550 nm, from that spectrum alone. The index leaves out the defects' absorption, below the Tauc gap or under 0.25 eV in r²SCAN. A nearly gapless cell's index can be a fifth from the others'. In plain r²SCAN this cell's gap is 0.30 eV at Γ, but 0.18 eV on the spectrum's mesh, so a gap at Γ overstates its band gap.", "check_against_measurements": {"summary": "Against measurements on chalcogenide films and glasses, this method's mean error, and its root-mean-square error in a change, were: density 3% low and 4% (32 cases, and 1 with no value); Young's modulus 14% low and 20% (32 cases); index 7% high and 11% (18 cases); dielectric constant κ 4% high and 24% (8 cases, and 2 with no value); Tauc gap 22% low and 29% (27 cases). Over amorphous materials of all sorts, they were 1% high and 2% for 50 bond lengths, and 1% high and 13% for 53 coordination numbers. Between like materials the Tauc gap did no better than predicting no change. There were too few cases to judge dielectric constant κ. No formation energy or thermal conductivity was compared. The check didn't have our DFT code's relaxation, spectra and levels, so the errors with those are untested.", "properties": {"density": {"bar": "met", "least_change_taken_as_resolved": "10%"}, "Young's modulus": {"bar": "missed, with an error in a change of 20%, against a bar of 13% and 44% for predicting no change", "least_change_taken_as_resolved": "22%"}, "refractive index": {"bar": "missed, with an error in a change of 11%, against a bar of 3.5% and 22% for predicting no change", "least_change_taken_as_resolved": "13%"}, "mean bond length": {"bar": "missed, with an error in a change of 2.7% among films, against a bar of 2% and 22% for predicting no change", "least_change_taken_as_resolved": "4%"}, "mean coordination number": {"bar": "missed, with an error in a change of 13% (15% among films), against a bar of 10% and 69% for predicting no change", "least_change_taken_as_resolved": "17%"}}, "failed": {"Tauc gap, between like materials": "an error in a change of 29%, against a bar of 9% and 24% for predicting no change"}}, "atoms_in_the_cell": {"Ge": 32, "Sb": 20, "Se": 22, "Te": 22}, "density_g_per_cm3": 5.564, "youngs_modulus_gpa": null, "mean_coordination": 2.938, "mean_bond_length_angstrom": 2.664, "formation_energy_ev_per_atom": -0.028, "refractive_index": null, "tauc_gap_ev": 0.559, "bulk_modulus_gpa": null, "shear_modulus_gpa": null, "hse06_gap_between_levels_at_gamma_ev": 0.454, "failures": ["It gave no response to a field. As VASP had left it, its gap in r²SCAN is under 0.25 eV on the spectrum's finer mesh, which is too narrow for a finite field, and its response is left out."], "structure_from_the_learned_potential": {"cubic_cell_side_angstrom": 14.087, "positions_angstrom": {"Ge": [[6.132, 3.79, 2.634], [9.683, 3.483, 3.484], [2.365, 10.882, 7.757], [5.708, 14.048, 10.856], [9.196, 11.511, 11.022], [10.814, 12.6, 13.805], [10.096, 7.855, 13.842], [6.643, 12.652, 13.696], [3.52, 7.009, 3.852], [0.755, 9.933, 11.055], [4.924, 10.164, 11.295], [12.303, 9.961, 2.305], [13.902, 13.457, 11.602], [10.849, 5.998, 10.893], [2.251, 3.443, 2.994], [1.346, 10.184, 13.419], [7.28, 7.67, 3.734], [12.916, 11.424, 10.574], [3.539, 9.078, 13.169], [7.495, 4.392, 13.353], [9.295, 13.086, 3.606], [0.638, 1.291, 10.234], [6.996, 2.348, 0.643], [11.933, 7.266, 7.218], [9.523, 8.652, 4.369], [2.861, 7.468, 9.228], [10.641, 1.123, 6.022], [2.364, 8.869, 2.708], [12.563, 1.339, 3.064], [9.647, 6.709, 6.369], [4.109, 3.835, 10.95], [9.643, 9.213, 9.882]], "Sb": [[13.382, 7.883, 4.973], [13.601, 2.335, 13.922], [10.255, 0.372, 8.587], [4.441, 5.768, 1.718], [5.516, 2.44, 7.117], [4.619, 11.041, 4.574], [0.437, 8.239, 0.942], [5.483, 5.299, 6.779], [7.639, 13.641, 7.499], [11.993, 3.925, 9.279], [7.298, 5.467, 9.098], [7.442, 5.154, 4.586], [4.19, 0.426, 1.803], [11.273, 3.933, 0.227], [6.524, 7.692, 1.174], [2.631, 2.285, 7.3], [1.173, 12.828, 13.903], [5.281, 8.291, 5.392], [2.681, 14.056, 5.562], [2.599, 6.577, 13.603]], "Se": [[12.718, 10.344, 4.688], [1.068, 7.573, 10.812], [1.972, 8.569, 7.236], [8.683, 5.881, 0.804], [4.482, 12.718, 12.701], [2.899, 0.999, 9.555], [4.607, 2.169, 14.047], [4.504, 11.655, 7.117], [3.043, 5.104, 8.966], [6.159, 2.933, 9.656], [1.171, 1.301, 3.836], [13.417, 1.657, 8.285], [8.958, 7.486, 11.55], [4.848, 2.095, 3.798], [13.411, 5.475, 7.811], [2.633, 11.188, 10.162], [5.016, 8.237, 9.615], [2.03, 10.683, 4.219], [11.671, 13.516, 4.637], [11.671, 10.586, 12.464], [11.905, 8.457, 9.364], [6.509, 13.208, 1.918]], "Te": [[11.636, 0.445, 12.093], [4.45, 9.905, 1.401], [9.498, 4.162, 7.684], [0.501, 3.572, 11.564], [7.593, 10.317, 12.997], [8.329, 11.599, 5.691], [9.626, 10.478, 2.303], [9.534, 3.662, 11.844], [8.311, 1.54, 4.886], [6.854, 11.824, 9.562], [13.951, 4.378, 1.841], [12.954, 12.649, 1.457], [8.133, 8.293, 7.924], [2.125, 5.203, 5.104], [7.914, 0.422, 12.442], [11.311, 6.912, 3.241], [11.941, 3.214, 5.075], [0.631, 12.668, 6.987], [5.737, 5.838, 12.042], [11.332, 11.821, 8.436], [12.361, 6.523, 12.993], [10.146, 1.539, 1.494]]}}, "structure_relaxed_by_dft": {"cubic_cell_side_angstrom": 14.055, "positions_angstrom": {"Ge": [[6.195, 3.789, 2.551], [9.41, 3.39, 3.247], [2.282, 10.928, 7.689], [5.729, 13.988, 10.747], [9.181, 11.335, 10.813], [10.776, 12.532, 13.746], [10.008, 7.865, 13.656], [6.627, 12.566, 13.632], [3.472, 7.085, 3.957], [0.76, 9.885, 11.022], [5.056, 10.19, 11.348], [12.067, 9.707, 2.31], [13.944, 13.326, 11.639], [10.856, 5.879, 10.768], [2.184, 3.473, 3.204], [1.382, 10.183, 13.377], [7.267, 7.822, 3.799], [12.873, 11.348, 10.604], [3.596, 9.074, 13.136], [7.435, 4.335, 13.327], [9.181, 13.208, 3.691], [0.789, 1.084, 10.239], [6.98, 2.191, 0.551], [11.947, 6.837, 7.077], [9.485, 8.933, 4.42], [2.894, 7.497, 9.156], [10.663, 1.367, 6.017], [2.351, 8.933, 2.758], [12.528, 0.953, 2.649], [9.922, 5.596, 6.088], [4.107, 3.84, 10.995], [9.593, 9.028, 9.609]], "Sb": [[13.316, 7.653, 4.793], [13.652, 2.45, 14.032], [10.339, 0.407, 8.609], [4.389, 5.807, 1.826], [5.604, 2.498, 7.313], [4.656, 11.154, 4.565], [0.49, 8.258, 0.97], [5.367, 5.306, 6.709], [7.679, 13.676, 7.526], [12.28, 3.703, 9.464], [7.043, 5.918, 8.996], [7.369, 5.247, 4.624], [4.152, 0.484, 1.883], [11.241, 3.993, 0.262], [6.468, 7.704, 1.242], [2.714, 2.292, 7.378], [1.238, 12.824, 13.948], [5.242, 8.424, 5.447], [2.569, 0.12, 5.485], [2.618, 6.594, 13.658]], "Se": [[12.681, 10.148, 4.676], [1.111, 7.54, 10.769], [1.914, 8.594, 7.183], [8.617, 5.876, 0.76], [4.471, 12.672, 12.616], [3.014, 0.8, 9.501], [4.531, 2.206, 0.019], [4.372, 11.888, 7.056], [3.058, 5.124, 9.012], [6.163, 2.945, 9.826], [0.809, 1.614, 4.214], [13.429, 1.502, 8.362], [8.921, 7.361, 11.357], [4.974, 2.086, 3.845], [13.569, 5.215, 7.836], [2.542, 11.191, 10.077], [5.061, 8.304, 9.44], [2.063, 10.842, 4.172], [11.601, 13.645, 4.619], [11.671, 10.497, 12.515], [11.877, 8.257, 9.081], [6.471, 13.187, 1.885]], "Te": [[11.721, 0.435, 12.139], [4.436, 9.924, 1.425], [9.31, 4.144, 8.204], [0.549, 3.458, 11.485], [7.539, 10.191, 12.974], [8.437, 11.634, 5.775], [9.531, 10.694, 2.273], [9.614, 3.609, 11.904], [8.242, 1.694, 5.067], [6.857, 11.728, 9.457], [0.11, 4.594, 1.784], [12.962, 12.498, 1.453], [8.265, 8.076, 7.52], [2.061, 5.298, 5.252], [7.893, 0.385, 12.374], [11.076, 7.056, 3.11], [11.606, 3.677, 4.915], [0.546, 12.713, 6.893], [5.629, 5.821, 12.128], [11.34, 11.782, 8.423], [12.322, 6.533, 12.939], [10.059, 1.433, 1.413]]}}, "structure_as_vasp_had_left_it": {"cubic_cell_side_angstrom": 14.072, "positions_angstrom": {"Ge": [[6.186, 3.76, 2.503], [9.514, 3.502, 3.433], [2.302, 10.884, 7.697], [5.733, 13.96, 10.735], [9.168, 11.419, 10.9], [10.803, 12.609, 13.793], [10.025, 7.842, 13.742], [6.641, 12.569, 13.636], [3.478, 7.041, 3.918], [0.752, 9.903, 11.037], [5.05, 10.175, 11.351], [12.216, 9.955, 2.288], [13.973, 13.365, 11.651], [10.859, 5.902, 10.786], [2.258, 3.474, 3.166], [1.357, 10.187, 13.4], [7.287, 7.79, 3.705], [12.888, 11.384, 10.63], [3.567, 9.07, 13.136], [7.453, 4.297, 13.336], [9.2, 13.184, 3.677], [0.779, 1.129, 10.243], [6.973, 2.159, 0.55], [11.955, 6.986, 7.107], [9.543, 8.826, 4.346], [2.877, 7.468, 9.162], [10.663, 1.287, 6.057], [2.339, 8.895, 2.744], [12.454, 1.296, 2.978], [9.666, 6.19, 6.365], [4.073, 3.797, 11.006], [9.644, 9.09, 9.712]], "Sb": [[13.306, 7.716, 4.78], [13.645, 2.428, 14.029], [10.322, 0.403, 8.633], [4.359, 5.752, 1.773], [5.635, 2.459, 7.274], [4.633, 11.136, 4.545], [0.452, 8.24, 0.956], [5.38, 5.27, 6.682], [7.684, 13.641, 7.502], [12.291, 3.753, 9.451], [6.964, 5.807, 9.111], [7.357, 5.233, 4.564], [4.146, 0.424, 1.871], [11.265, 4.022, 0.262], [6.444, 7.654, 1.171], [2.738, 2.284, 7.333], [1.231, 12.827, 13.985], [5.269, 8.39, 5.372], [2.671, 0.042, 5.512], [2.578, 6.584, 13.635]], "Se": [[12.659, 10.215, 4.716], [1.093, 7.548, 10.772], [1.901, 8.554, 7.187], [8.617, 5.83, 0.78], [4.483, 12.662, 12.609], [3.011, 0.842, 9.504], [4.501, 2.145, 14.072], [4.424, 11.768, 7.08], [3.023, 5.086, 9.021], [6.162, 2.974, 9.796], [1.022, 1.423, 3.988], [13.485, 1.575, 8.338], [8.938, 7.383, 11.408], [4.963, 2.073, 3.815], [13.539, 5.313, 7.828], [2.552, 11.191, 10.085], [5.044, 8.281, 9.446], [2.038, 10.786, 4.185], [11.607, 13.602, 4.661], [11.672, 10.557, 12.547], [11.916, 8.363, 9.145], [6.492, 13.17, 1.869]], "Te": [[11.743, 0.463, 12.143], [4.435, 9.894, 1.411], [9.329, 4.293, 8.204], [0.53, 3.498, 11.51], [7.562, 10.198, 12.994], [8.446, 11.591, 5.737], [9.596, 10.679, 2.262], [9.638, 3.62, 11.903], [8.254, 1.69, 5.091], [6.867, 11.701, 9.459], [0.091, 4.548, 1.82], [12.963, 12.678, 1.488], [8.223, 8.124, 7.639], [2.082, 5.27, 5.256], [7.908, 0.349, 12.347], [11.151, 7.026, 3.011], [11.791, 3.456, 4.976], [0.598, 12.701, 6.899], [5.626, 5.781, 12.125], [11.378, 11.825, 8.431], [12.346, 6.599, 12.938], [10.054, 1.575, 1.47]]}}, "notes_on_the_results": {"why_null": "Values of refractive_index that aren't known to be sound are left out. Values of youngs_modulus_gpa, bulk_modulus_gpa and shear_modulus_gpa that aren't known to be sound are left out."}, "run_times": ["melt and quench on a learned NEP in LAMMPS, and an anneal on PET-MAD-S 1.6, 6 runs (96 to 104 atoms): 1,029 to 1,738 s each on 4 vCPUs (AMD EPYC).", "r²SCAN+rVV10 relaxation in our DFT code, 6 runs (96 to 104 atoms): 131 to 238 s each on 8 vCPUs (AMD EPYC, Intel Xeon).", "r²SCAN optical spectrum and HSE06 levels in our DFT code, 6 runs (96 to 104 atoms): 113 to 246 s each on 16 vCPUs (AMD EPYC, Intel Xeon)."]}